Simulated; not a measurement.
{"series": "A free film of polar orthorhombic (Pca2₁) Hf0.5Zr0.5O2 with (001) faces, 6 layers of cations thick, at its crystal's own lattice", "what_changes": "what cancels the polarisation's bound charge", "about": "These values are gathered from the members' own records, and the series may have further members that aren't given here. A pair of members is compared in the methods that have both. The methods disagree on it if two put it in opposite orders, each by more than any stated margin, and it's otherwise too close to tell if one is within that margin. Signs are counted likewise. A percentage is null where the mean size is within the margin. Agreement between methods doesn't show that they're right.", "quantities": [{"quantity": "the film's energy over the compound's usual crystal, in meV per cation", "methods_and_checks": [{"for": ["nothing"], "about": "Single points, in VASP unless another code is named, on r²SCAN+rVV10 structures that the learned potential PET-MAD searched, at 0 K with static nuclei. One-shot HSE06 is HSE06's energy and levels on r²SCAN+rVV10's orbitals, without self-consistency. r²SCAN+rVV10's bare surface energies, as means over Wulff shapes, against 17 measured on oxides, nearly all by calorimetry on powders: 28% off on average (our mark is 25%), and 7 are too large in size; the changes between them are 79% off (mark 50%), and 37 of 49 go the right way. This missed our marks. The measurements disagree too: monoclinic ZrO2 has 3.45 J/m² by its heat of solution (Radha et al., 2009), and 1.93 by that of adsorbing water (Drazin and Castro, 2015). r²SCAN+rVV10's shifts of the outer atoms, against 18 from diffraction on TiO2, Al2O3, MgO and ZnO: 64% off on average (our mark is 40%), and 12 are too large in size; 16 of 18 have the right sign. This missed our marks. A search with twice the effort, from another seed, found a lower form, by over 0.02 J/m², in 0 of 40 bare films that keep their phase. The largest gain was 0.00 J/m², or 0% of their mean surface energy. The records give the forms so found, but a film with no such start may have missed as much."}, {"for": ["1 × (O²⁻ added on the polarisation's positive face and O²⁻ taken off on its negative one)"], "about": "Single points, in VASP unless another code is named, on r²SCAN+rVV10 structures that the learned potential PET-MAD searched, at 0 K with static nuclei. One-shot HSE06 is HSE06's energy and levels on r²SCAN+rVV10's orbitals, without self-consistency. It hasn't been checked against measurements. A search with twice the effort, from another seed, found a lower form, by over 0.02 J/m², in 3 of 34 films with an ending or moved ions that keep their phase. The largest gain was 0.09 J/m², or 8% of their mean surface energy. The records give the forms so found, but a film with no such start may have missed as much."}], "members": [{"member": "nothing", "note": "It has left its phase, as it was cut, and its middle fits the monoclinic (P2₁/c) crystal.", "r²SCAN+rVV10": 528.8, "r²SCAN": 460.6, "PBEsol": 444.9, "LDA": 520.1, "one-shot HSE06": 427.6, "HSE06": 427.2}, {"member": "1 × (O²⁻ added on the polarisation's positive face and O²⁻ taken off on its negative one)", "note": "It has left its phase, as it was cut, and its middle fits the monoclinic (P2₁/c) crystal.", "r²SCAN+rVV10": 528.8, "r²SCAN": 460.6, "PBEsol": 444.9, "LDA": 520.1, "one-shot HSE06": 427.6, "HSE06": 427.2}], "agreement": {"margin": 3.0, "all methods": {"on_each_member's_sign": {"agree": 2, "disagree": 0}, "on_each_pair's_order": {"agree": 0, "disagree": 0, "too_close_to_tell": 1}}, "r²SCAN against r²SCAN+rVV10": {"on_each_member's_sign": {"agree": 2, "disagree": 0}, "on_each_pair's_order": {"agree": 0, "disagree": 0, "too_close_to_tell": 1}, "mean_difference": -68.2, "mean_absolute_difference_as_percent_of_the_mean_size": 12.9, "mean_absolute_difference_in_changes_between_members_as_percent_of_their_mean_size": null}, "PBEsol against r²SCAN+rVV10": {"on_each_member's_sign": {"agree": 2, "disagree": 0}, "on_each_pair's_order": {"agree": 0, "disagree": 0, "too_close_to_tell": 1}, "mean_difference": -83.9, "mean_absolute_difference_as_percent_of_the_mean_size": 15.9, "mean_absolute_difference_in_changes_between_members_as_percent_of_their_mean_size": null}, "LDA against r²SCAN+rVV10": {"on_each_member's_sign": {"agree": 2, "disagree": 0}, "on_each_pair's_order": {"agree": 0, "disagree": 0, "too_close_to_tell": 1}, "mean_difference": -8.7, "mean_absolute_difference_as_percent_of_the_mean_size": 1.6, "mean_absolute_difference_in_changes_between_members_as_percent_of_their_mean_size": null}, "one-shot HSE06 against r²SCAN+rVV10": {"on_each_member's_sign": {"agree": 2, "disagree": 0}, "on_each_pair's_order": {"agree": 0, "disagree": 0, "too_close_to_tell": 1}, "mean_difference": -101.0, "mean_absolute_difference_as_percent_of_the_mean_size": 19.1, "mean_absolute_difference_in_changes_between_members_as_percent_of_their_mean_size": null}, "HSE06 against r²SCAN+rVV10": {"on_each_member's_sign": {"agree": 2, "disagree": 0}, "on_each_pair's_order": {"agree": 0, "disagree": 0, "too_close_to_tell": 1}, "mean_difference": -102.0, "mean_absolute_difference_as_percent_of_the_mean_size": 19.2, "mean_absolute_difference_in_changes_between_members_as_percent_of_their_mean_size": null}}}, {"quantity": "the film's gap, in eV", "methods_and_checks": [{"for": ["nothing"], "about": "Single points, in VASP unless another code is named, on r²SCAN+rVV10 structures that the learned potential PET-MAD searched, at 0 K with static nuclei. One-shot HSE06 is HSE06's energy and levels on r²SCAN+rVV10's orbitals, without self-consistency. The crystals' ionisation energies in HSE06, one-shot or self-consistent, against 9 from photoemission on oxides and GaN: 7% off on average (our mark is 10%), and 3 are too large in size; the changes between them are 71% off (mark 50%), and 24 of 27 go the right way. This missed our marks. A search with twice the effort, from another seed, found a lower form, by over 0.02 J/m², in 0 of 40 bare films that keep their phase. The largest gain was 0.00 J/m², or 0% of their mean surface energy. The records give the forms so found, but a film with no such start may have missed as much. One-shot gaps are wider than self-consistent ones by 10% in TiO2, 32% in CeO2, and within 5% of them in our other compounds that had both."}, {"for": ["1 × (Cl⁻ added on the polarisation's positive face and H⁺ added on its negative one)", "1 × (F⁻ added on the polarisation's positive face and H⁺ added on its negative one)", "1 × (NH2⁻ added on the polarisation's positive face and H⁺ added on its negative one)", "1 × (O replaced by N on the polarisation's positive face and H⁺ added on its negative one)", "1 × (OH⁻ added on the polarisation's positive face and H⁺ added on its negative one)", "2 × (OH⁻ added on the polarisation's positive face and H⁺ added on its negative one)"], "about": "Single points, in VASP unless another code is named, on r²SCAN+rVV10 structures that the learned potential PET-MAD searched, at 0 K with static nuclei. One-shot HSE06 is HSE06's energy and levels on r²SCAN+rVV10's orbitals, without self-consistency. The crystals' ionisation energies in HSE06, one-shot or self-consistent, against 9 from photoemission on oxides and GaN: 7% off on average (our mark is 10%), and 3 are too large in size; the changes between them are 71% off (mark 50%), and 24 of 27 go the right way. This missed our marks. A search with twice the effort, from another seed, found a lower form, by over 0.02 J/m², in 3 of 34 films with an ending or moved ions that keep their phase. The largest gain was 0.09 J/m², or 8% of their mean surface energy. The records give the forms so found, but a film with no such start may have missed as much. With hydrogen on the faces, the levels depend on which of several nearly tied arrangements is lowest. In 33 of our first 94 watered films with several forms, those within 0.1 eV of each other differed by over 0.5 eV in the vacuum's step, and by up to 1.9 eV, or 30% of an ionisation energy. One-shot gaps are wider than self-consistent ones by 10% in TiO2, 32% in CeO2, and within 5% of them in our other compounds that had both."}, {"for": ["1 × (F⁻ added on the polarisation's positive face and O replaced by F on its negative one)", "1 × (O replaced by N on the polarisation's positive face and O replaced by F on its negative one)", "1 × (O²⁻ added on the polarisation's positive face and O²⁻ taken off on its negative one)", "2 × (F⁻ added on the polarisation's positive face and O replaced by F on its negative one)"], "about": "Single points, in VASP unless another code is named, on r²SCAN+rVV10 structures that the learned potential PET-MAD searched, at 0 K with static nuclei. One-shot HSE06 is HSE06's energy and levels on r²SCAN+rVV10's orbitals, without self-consistency. The crystals' ionisation energies in HSE06, one-shot or self-consistent, against 9 from photoemission on oxides and GaN: 7% off on average (our mark is 10%), and 3 are too large in size; the changes between them are 71% off (mark 50%), and 24 of 27 go the right way. This missed our marks. A search with twice the effort, from another seed, found a lower form, by over 0.02 J/m², in 3 of 34 films with an ending or moved ions that keep their phase. The largest gain was 0.09 J/m², or 8% of their mean surface energy. The records give the forms so found, but a film with no such start may have missed as much. One-shot gaps are wider than self-consistent ones by 10% in TiO2, 32% in CeO2, and within 5% of them in our other compounds that had both."}], "members": [{"member": "nothing", "note": "It has left its phase, as it was cut, and its middle fits the monoclinic (P2₁/c) crystal.", "r²SCAN+rVV10": 4.11, "one-shot HSE06": 5.33, "HSE06": 5.21}, {"member": "1 × (Cl⁻ added on the polarisation's positive face and H⁺ added on its negative one)", "r²SCAN+rVV10": 3.45, "one-shot HSE06": 4.7, "HSE06": 4.65}, {"member": "1 × (F⁻ added on the polarisation's positive face and H⁺ added on its negative one)", "r²SCAN+rVV10": 3.67, "one-shot HSE06": 4.93, "HSE06": 4.89}, {"member": "1 × (F⁻ added on the polarisation's positive face and O replaced by F on its negative one)", "r²SCAN+rVV10": 3.72, "one-shot HSE06": 4.97, "HSE06": 4.93}, {"member": "1 × (NH2⁻ added on the polarisation's positive face and H⁺ added on its negative one)", "r²SCAN+rVV10": 3.58, "one-shot HSE06": 4.77, "HSE06": 4.7}, {"member": "1 × (O replaced by N on the polarisation's positive face and H⁺ added on its negative one)", "r²SCAN+rVV10": 3.53, "one-shot HSE06": 4.54, "HSE06": 4.47}, {"member": "1 × (O replaced by N on the polarisation's positive face and O replaced by F on its negative one)", "r²SCAN+rVV10": 3.53, "one-shot HSE06": 4.54, "HSE06": 4.47}, {"member": "1 × (OH⁻ added on the polarisation's positive face and H⁺ added on its negative one)", "r²SCAN+rVV10": 3.79, "one-shot HSE06": 5.06, "HSE06": 5.03}, {"member": "1 × (O²⁻ added on the polarisation's positive face and O²⁻ taken off on its negative one)", "note": "It has left its phase, as it was cut, and its middle fits the monoclinic (P2₁/c) crystal.", "r²SCAN+rVV10": 4.11, "one-shot HSE06": 5.33, "HSE06": 5.21}, {"member": "2 × (F⁻ added on the polarisation's positive face and O replaced by F on its negative one)", "note": "It has left its phase, as it was cut, and its middle fits the monoclinic (P2₁/c) crystal.", "r²SCAN+rVV10": 4.31, "one-shot HSE06": 5.52, "HSE06": 5.41}, {"member": "2 × (OH⁻ added on the polarisation's positive face and H⁺ added on its negative one)", "note": "It has left its phase, as it was cut, and its middle fits the monoclinic (P2₁/c) crystal.", "r²SCAN+rVV10": 4.44, "one-shot HSE06": 5.65, "HSE06": 5.55}], "agreement": {"margin": 0.05, "all methods": {"on_each_member's_sign": {"agree": 11, "disagree": 0}, "on_each_pair's_order": {"agree": 47, "disagree": 2, "too_close_to_tell": 6}}, "one-shot HSE06 against r²SCAN+rVV10": {"on_each_member's_sign": {"agree": 11, "disagree": 0}, "on_each_pair's_order": {"agree": 48, "disagree": 2, "too_close_to_tell": 5}, "mean_difference": 1.19, "mean_absolute_difference_as_percent_of_the_mean_size": 31.0, "mean_absolute_difference_in_changes_between_members_as_percent_of_their_mean_size": 23.4}, "HSE06 against r²SCAN+rVV10": {"on_each_member's_sign": {"agree": 11, "disagree": 0}, "on_each_pair's_order": {"agree": 47, "disagree": 2, "too_close_to_tell": 6}, "mean_difference": 1.12, "mean_absolute_difference_as_percent_of_the_mean_size": 29.1, "mean_absolute_difference_in_changes_between_members_as_percent_of_their_mean_size": 28.8}}}, {"quantity": "the crystal's ionisation energy through the film's faces, as their mean, in eV", "methods_and_checks": [{"for": ["nothing"], "about": "Single points, in VASP unless another code is named, on r²SCAN+rVV10 structures that the learned potential PET-MAD searched, at 0 K with static nuclei. One-shot HSE06 is HSE06's energy and levels on r²SCAN+rVV10's orbitals, without self-consistency. The crystals' ionisation energies in HSE06, one-shot or self-consistent, against 9 from photoemission on oxides and GaN: 7% off on average (our mark is 10%), and 3 are too large in size; the changes between them are 71% off (mark 50%), and 24 of 27 go the right way. This missed our marks. A search with twice the effort, from another seed, found a lower form, by over 0.02 J/m², in 0 of 40 bare films that keep their phase. The largest gain was 0.00 J/m², or 0% of their mean surface energy. The records give the forms so found, but a film with no such start may have missed as much. One-shot gaps are wider than self-consistent ones by 10% in TiO2, 32% in CeO2, and within 5% of them in our other compounds that had both."}, {"for": ["1 × (Cl⁻ added on the polarisation's positive face and H⁺ added on its negative one)", "1 × (F⁻ added on the polarisation's positive face and H⁺ added on its negative one)", "1 × (NH2⁻ added on the polarisation's positive face and H⁺ added on its negative one)", "1 × (O replaced by N on the polarisation's positive face and H⁺ added on its negative one)", "1 × (OH⁻ added on the polarisation's positive face and H⁺ added on its negative one)", "2 × (OH⁻ added on the polarisation's positive face and H⁺ added on its negative one)"], "about": "Single points, in VASP unless another code is named, on r²SCAN+rVV10 structures that the learned potential PET-MAD searched, at 0 K with static nuclei. One-shot HSE06 is HSE06's energy and levels on r²SCAN+rVV10's orbitals, without self-consistency. The crystals' ionisation energies in HSE06, one-shot or self-consistent, against 9 from photoemission on oxides and GaN: 7% off on average (our mark is 10%), and 3 are too large in size; the changes between them are 71% off (mark 50%), and 24 of 27 go the right way. This missed our marks. A search with twice the effort, from another seed, found a lower form, by over 0.02 J/m², in 3 of 34 films with an ending or moved ions that keep their phase. The largest gain was 0.09 J/m², or 8% of their mean surface energy. The records give the forms so found, but a film with no such start may have missed as much. With hydrogen on the faces, the levels depend on which of several nearly tied arrangements is lowest. In 33 of our first 94 watered films with several forms, those within 0.1 eV of each other differed by over 0.5 eV in the vacuum's step, and by up to 1.9 eV, or 30% of an ionisation energy. One-shot gaps are wider than self-consistent ones by 10% in TiO2, 32% in CeO2, and within 5% of them in our other compounds that had both."}, {"for": ["1 × (F⁻ added on the polarisation's positive face and O replaced by F on its negative one)", "1 × (O replaced by N on the polarisation's positive face and O replaced by F on its negative one)", "1 × (O²⁻ added on the polarisation's positive face and O²⁻ taken off on its negative one)", "2 × (F⁻ added on the polarisation's positive face and O replaced by F on its negative one)"], "about": "Single points, in VASP unless another code is named, on r²SCAN+rVV10 structures that the learned potential PET-MAD searched, at 0 K with static nuclei. One-shot HSE06 is HSE06's energy and levels on r²SCAN+rVV10's orbitals, without self-consistency. The crystals' ionisation energies in HSE06, one-shot or self-consistent, against 9 from photoemission on oxides and GaN: 7% off on average (our mark is 10%), and 3 are too large in size; the changes between them are 71% off (mark 50%), and 24 of 27 go the right way. This missed our marks. A search with twice the effort, from another seed, found a lower form, by over 0.02 J/m², in 3 of 34 films with an ending or moved ions that keep their phase. The largest gain was 0.09 J/m², or 8% of their mean surface energy. The records give the forms so found, but a film with no such start may have missed as much. One-shot gaps are wider than self-consistent ones by 10% in TiO2, 32% in CeO2, and within 5% of them in our other compounds that had both."}], "members": [{"member": "nothing", "note": "It has left its phase, as it was cut, and its middle fits the monoclinic (P2₁/c) crystal."}, {"member": "1 × (Cl⁻ added on the polarisation's positive face and H⁺ added on its negative one)", "r²SCAN+rVV10": 6.99, "one-shot HSE06": 7.74, "HSE06": 7.69}, {"member": "1 × (F⁻ added on the polarisation's positive face and H⁺ added on its negative one)", "r²SCAN+rVV10": 6.75, "one-shot HSE06": 7.5, "HSE06": 7.46}, {"member": "1 × (F⁻ added on the polarisation's positive face and O replaced by F on its negative one)", "r²SCAN+rVV10": 7.24, "one-shot HSE06": 7.99, "HSE06": 7.96}, {"member": "1 × (NH2⁻ added on the polarisation's positive face and H⁺ added on its negative one)", "r²SCAN+rVV10": 6.14, "one-shot HSE06": 6.89, "HSE06": 6.83}, {"member": "1 × (O replaced by N on the polarisation's positive face and H⁺ added on its negative one)", "r²SCAN+rVV10": 7.4, "one-shot HSE06": 8.15, "HSE06": 8.14}, {"member": "1 × (O replaced by N on the polarisation's positive face and O replaced by F on its negative one)", "r²SCAN+rVV10": 7.87, "one-shot HSE06": 8.62, "HSE06": 8.63}, {"member": "1 × (OH⁻ added on the polarisation's positive face and H⁺ added on its negative one)", "r²SCAN+rVV10": 6.77, "one-shot HSE06": 7.53, "HSE06": 7.48}, {"member": "1 × (O²⁻ added on the polarisation's positive face and O²⁻ taken off on its negative one)", "note": "It has left its phase, as it was cut, and its middle fits the monoclinic (P2₁/c) crystal."}, {"member": "2 × (F⁻ added on the polarisation's positive face and O replaced by F on its negative one)", "note": "It has left its phase, as it was cut, and its middle fits the monoclinic (P2₁/c) crystal."}, {"member": "2 × (OH⁻ added on the polarisation's positive face and H⁺ added on its negative one)", "note": "It has left its phase, as it was cut, and its middle fits the monoclinic (P2₁/c) crystal."}], "agreement": {"margin": 0.05, "all methods": {"on_each_member's_sign": {"agree": 7, "disagree": 0}, "on_each_pair's_order": {"agree": 20, "disagree": 0, "too_close_to_tell": 1}}, "one-shot HSE06 against r²SCAN+rVV10": {"on_each_member's_sign": {"agree": 7, "disagree": 0}, "on_each_pair's_order": {"agree": 20, "disagree": 0, "too_close_to_tell": 1}, "mean_difference": 0.751, "mean_absolute_difference_as_percent_of_the_mean_size": 10.7, "mean_absolute_difference_in_changes_between_members_as_percent_of_their_mean_size": 0.4}, "HSE06 against r²SCAN+rVV10": {"on_each_member's_sign": {"agree": 7, "disagree": 0}, "on_each_pair's_order": {"agree": 20, "disagree": 0, "too_close_to_tell": 1}, "mean_difference": 0.719, "mean_absolute_difference_as_percent_of_the_mean_size": 10.2, "mean_absolute_difference_in_changes_between_members_as_percent_of_their_mean_size": 4.3}}}, {"quantity": "the mean surface stress, in N/m", "methods_and_checks": [{"for": ["nothing"], "about": "Single points, in VASP unless another code is named, on r²SCAN+rVV10 structures that the learned potential PET-MAD searched, at 0 K with static nuclei. One-shot HSE06 is HSE06's energy and levels on r²SCAN+rVV10's orbitals, without self-consistency. It hasn't been checked against measurements. A search with twice the effort, from another seed, found a lower form, by over 0.02 J/m², in 0 of 40 bare films that keep their phase. The largest gain was 0.00 J/m², or 0% of their mean surface energy. The records give the forms so found, but a film with no such start may have missed as much."}, {"for": ["1 × (Cl⁻ added on the polarisation's positive face and H⁺ added on its negative one)", "1 × (F⁻ added on the polarisation's positive face and H⁺ added on its negative one)", "1 × (F⁻ added on the polarisation's positive face and O replaced by F on its negative one)", "1 × (NH2⁻ added on the polarisation's positive face and H⁺ added on its negative one)", "1 × (O replaced by N on the polarisation's positive face and H⁺ added on its negative one)", "1 × (O replaced by N on the polarisation's positive face and O replaced by F on its negative one)", "1 × (OH⁻ added on the polarisation's positive face and H⁺ added on its negative one)", "1 × (O²⁻ added on the polarisation's positive face and O²⁻ taken off on its negative one)", "2 × (F⁻ added on the polarisation's positive face and O replaced by F on its negative one)", "2 × (OH⁻ added on the polarisation's positive face and H⁺ added on its negative one)"], "about": "Single points, in VASP unless another code is named, on r²SCAN+rVV10 structures that the learned potential PET-MAD searched, at 0 K with static nuclei. One-shot HSE06 is HSE06's energy and levels on r²SCAN+rVV10's orbitals, without self-consistency. It hasn't been checked against measurements. A search with twice the effort, from another seed, found a lower form, by over 0.02 J/m², in 3 of 34 films with an ending or moved ions that keep their phase. The largest gain was 0.09 J/m², or 8% of their mean surface energy. The records give the forms so found, but a film with no such start may have missed as much."}], "members": [{"member": "nothing", "note": "It has left its phase, as it was cut, and its middle fits the monoclinic (P2₁/c) crystal."}, {"member": "1 × (Cl⁻ added on the polarisation's positive face and H⁺ added on its negative one)", "r²SCAN+rVV10": -0.35}, {"member": "1 × (F⁻ added on the polarisation's positive face and H⁺ added on its negative one)", "r²SCAN+rVV10": 0.37}, {"member": "1 × (F⁻ added on the polarisation's positive face and O replaced by F on its negative one)", "r²SCAN+rVV10": 0.67}, {"member": "1 × (NH2⁻ added on the polarisation's positive face and H⁺ added on its negative one)", "r²SCAN+rVV10": 0.5}, {"member": "1 × (O replaced by N on the polarisation's positive face and H⁺ added on its negative one)", "r²SCAN+rVV10": -1.07}, {"member": "1 × (O replaced by N on the polarisation's positive face and O replaced by F on its negative one)", "r²SCAN+rVV10": -0.85}, {"member": "1 × (OH⁻ added on the polarisation's positive face and H⁺ added on its negative one)", "r²SCAN+rVV10": 0.78}, {"member": "1 × (O²⁻ added on the polarisation's positive face and O²⁻ taken off on its negative one)", "note": "It has left its phase, as it was cut, and its middle fits the monoclinic (P2₁/c) crystal."}, {"member": "2 × (F⁻ added on the polarisation's positive face and O replaced by F on its negative one)", "note": "It has left its phase, as it was cut, and its middle fits the monoclinic (P2₁/c) crystal."}, {"member": "2 × (OH⁻ added on the polarisation's positive face and H⁺ added on its negative one)", "note": "It has left its phase, as it was cut, and its middle fits the monoclinic (P2₁/c) crystal."}]}, {"quantity": "the vacuum's level beside the polarisation's negative face, over that beside its positive one, in eV", "methods_and_checks": [{"for": ["nothing"], "about": "Single points, in VASP unless another code is named, on r²SCAN+rVV10 structures that the learned potential PET-MAD searched, at 0 K with static nuclei. One-shot HSE06 is HSE06's energy and levels on r²SCAN+rVV10's orbitals, without self-consistency. It hasn't been checked against measurements. A search with twice the effort, from another seed, found a lower form, by over 0.02 J/m², in 0 of 40 bare films that keep their phase. The largest gain was 0.00 J/m², or 0% of their mean surface energy. The records give the forms so found, but a film with no such start may have missed as much."}, {"for": ["1 × (Cl⁻ added on the polarisation's positive face and H⁺ added on its negative one)", "1 × (F⁻ added on the polarisation's positive face and H⁺ added on its negative one)", "1 × (NH2⁻ added on the polarisation's positive face and H⁺ added on its negative one)", "1 × (O replaced by N on the polarisation's positive face and H⁺ added on its negative one)", "1 × (OH⁻ added on the polarisation's positive face and H⁺ added on its negative one)", "2 × (OH⁻ added on the polarisation's positive face and H⁺ added on its negative one)"], "about": "Single points, in VASP unless another code is named, on r²SCAN+rVV10 structures that the learned potential PET-MAD searched, at 0 K with static nuclei. One-shot HSE06 is HSE06's energy and levels on r²SCAN+rVV10's orbitals, without self-consistency. It hasn't been checked against measurements. A search with twice the effort, from another seed, found a lower form, by over 0.02 J/m², in 3 of 34 films with an ending or moved ions that keep their phase. The largest gain was 0.09 J/m², or 8% of their mean surface energy. The records give the forms so found, but a film with no such start may have missed as much. With hydrogen on the faces, the levels depend on which of several nearly tied arrangements is lowest. In 33 of our first 94 watered films with several forms, those within 0.1 eV of each other differed by over 0.5 eV in the vacuum's step, and by up to 1.9 eV, or 30% of an ionisation energy."}, {"for": ["1 × (F⁻ added on the polarisation's positive face and O replaced by F on its negative one)", "1 × (O replaced by N on the polarisation's positive face and O replaced by F on its negative one)", "1 × (O²⁻ added on the polarisation's positive face and O²⁻ taken off on its negative one)", "2 × (F⁻ added on the polarisation's positive face and O replaced by F on its negative one)"], "about": "Single points, in VASP unless another code is named, on r²SCAN+rVV10 structures that the learned potential PET-MAD searched, at 0 K with static nuclei. One-shot HSE06 is HSE06's energy and levels on r²SCAN+rVV10's orbitals, without self-consistency. It hasn't been checked against measurements. A search with twice the effort, from another seed, found a lower form, by over 0.02 J/m², in 3 of 34 films with an ending or moved ions that keep their phase. The largest gain was 0.09 J/m², or 8% of their mean surface energy. The records give the forms so found, but a film with no such start may have missed as much."}], "members": [{"member": "nothing", "note": "It has left its phase, as it was cut, and its middle fits the monoclinic (P2₁/c) crystal.", "r²SCAN+rVV10": 0.0, "r²SCAN": 0.0, "PBEsol": 0.0, "LDA": 0.0}, {"member": "1 × (Cl⁻ added on the polarisation's positive face and H⁺ added on its negative one)", "r²SCAN+rVV10": -0.4, "r²SCAN": -0.42, "PBEsol": -0.41, "LDA": -0.38}, {"member": "1 × (F⁻ added on the polarisation's positive face and H⁺ added on its negative one)", "r²SCAN+rVV10": 0.02, "r²SCAN": 0.02, "PBEsol": -0.02, "LDA": -0.03}, {"member": "1 × (F⁻ added on the polarisation's positive face and O replaced by F on its negative one)", "r²SCAN+rVV10": 0.94, "r²SCAN": 0.94, "PBEsol": 0.88, "LDA": 0.9}, {"member": "1 × (NH2⁻ added on the polarisation's positive face and H⁺ added on its negative one)", "r²SCAN+rVV10": 1.24, "r²SCAN": 1.24, "PBEsol": 1.2, "LDA": 1.24}, {"member": "1 × (O replaced by N on the polarisation's positive face and H⁺ added on its negative one)", "r²SCAN+rVV10": -1.36, "r²SCAN": -1.36, "PBEsol": -1.27, "LDA": -1.29}, {"member": "1 × (O replaced by N on the polarisation's positive face and O replaced by F on its negative one)", "r²SCAN+rVV10": -0.43, "r²SCAN": -0.43, "PBEsol": -0.36, "LDA": -0.35}, {"member": "1 × (OH⁻ added on the polarisation's positive face and H⁺ added on its negative one)", "r²SCAN+rVV10": -0.12, "r²SCAN": -0.13, "PBEsol": -0.15, "LDA": -0.15}, {"member": "1 × (O²⁻ added on the polarisation's positive face and O²⁻ taken off on its negative one)", "note": "It has left its phase, as it was cut, and its middle fits the monoclinic (P2₁/c) crystal.", "r²SCAN+rVV10": 0.0, "r²SCAN": 0.0, "PBEsol": 0.0, "LDA": 0.0}, {"member": "2 × (F⁻ added on the polarisation's positive face and O replaced by F on its negative one)", "note": "It has left its phase, as it was cut, and its middle fits the monoclinic (P2₁/c) crystal.", "r²SCAN+rVV10": -0.01, "r²SCAN": -0.01, "PBEsol": -0.01, "LDA": -0.01}, {"member": "2 × (OH⁻ added on the polarisation's positive face and H⁺ added on its negative one)", "note": "It has left its phase, as it was cut, and its middle fits the monoclinic (P2₁/c) crystal.", "r²SCAN+rVV10": 0.0, "r²SCAN": 0.0, "PBEsol": 0.0, "LDA": 0.0}], "agreement": {"margin": 0.05, "all methods": {"on_each_member's_sign": {"agree": 6, "disagree": 0, "too_close_to_tell": 5}, "on_each_pair's_order": {"agree": 44, "disagree": 0, "too_close_to_tell": 11}}, "r²SCAN against r²SCAN+rVV10": {"on_each_member's_sign": {"agree": 6, "disagree": 0, "too_close_to_tell": 5}, "on_each_pair's_order": {"agree": 44, "disagree": 0, "too_close_to_tell": 11}, "mean_difference": -0.00273, "mean_absolute_difference_as_percent_of_the_mean_size": 0.7, "mean_absolute_difference_in_changes_between_members_as_percent_of_their_mean_size": 0.7}, "PBEsol against r²SCAN+rVV10": {"on_each_member's_sign": {"agree": 6, "disagree": 0, "too_close_to_tell": 5}, "on_each_pair's_order": {"agree": 44, "disagree": 0, "too_close_to_tell": 11}, "mean_difference": -0.00182, "mean_absolute_difference_as_percent_of_the_mean_size": 7.5, "mean_absolute_difference_in_changes_between_members_as_percent_of_their_mean_size": 6.9}, "LDA against r²SCAN+rVV10": {"on_each_member's_sign": {"agree": 6, "disagree": 0, "too_close_to_tell": 5}, "on_each_pair's_order": {"agree": 44, "disagree": 0, "too_close_to_tell": 11}, "mean_difference": 0.00455, "mean_absolute_difference_as_percent_of_the_mean_size": 6.4, "mean_absolute_difference_in_changes_between_members_as_percent_of_their_mean_size": 6.2}}}, {"quantity": "the polar shift in the film's middle, as a percentage of the crystal's", "methods_and_checks": [{"for": ["nothing"], "about": "Single points, in VASP unless another code is named, on r²SCAN+rVV10 structures that the learned potential PET-MAD searched, at 0 K with static nuclei. One-shot HSE06 is HSE06's energy and levels on r²SCAN+rVV10's orbitals, without self-consistency. It hasn't been checked against measurements. A search with twice the effort, from another seed, found a lower form, by over 0.02 J/m², in 0 of 40 bare films that keep their phase. The largest gain was 0.00 J/m², or 0% of their mean surface energy. The records give the forms so found, but a film with no such start may have missed as much."}, {"for": ["1 × (Cl⁻ added on the polarisation's positive face and H⁺ added on its negative one)", "1 × (F⁻ added on the polarisation's positive face and H⁺ added on its negative one)", "1 × (NH2⁻ added on the polarisation's positive face and H⁺ added on its negative one)", "1 × (O replaced by N on the polarisation's positive face and H⁺ added on its negative one)", "1 × (OH⁻ added on the polarisation's positive face and H⁺ added on its negative one)", "2 × (OH⁻ added on the polarisation's positive face and H⁺ added on its negative one)"], "about": "Single points, in VASP unless another code is named, on r²SCAN+rVV10 structures that the learned potential PET-MAD searched, at 0 K with static nuclei. One-shot HSE06 is HSE06's energy and levels on r²SCAN+rVV10's orbitals, without self-consistency. It hasn't been checked against measurements. A search with twice the effort, from another seed, found a lower form, by over 0.02 J/m², in 3 of 34 films with an ending or moved ions that keep their phase. The largest gain was 0.09 J/m², or 8% of their mean surface energy. The records give the forms so found, but a film with no such start may have missed as much. With hydrogen on the faces, the levels depend on which of several nearly tied arrangements is lowest. In 33 of our first 94 watered films with several forms, those within 0.1 eV of each other differed by over 0.5 eV in the vacuum's step, and by up to 1.9 eV, or 30% of an ionisation energy."}, {"for": ["1 × (F⁻ added on the polarisation's positive face and O replaced by F on its negative one)", "1 × (O replaced by N on the polarisation's positive face and O replaced by F on its negative one)", "1 × (O²⁻ added on the polarisation's positive face and O²⁻ taken off on its negative one)", "2 × (F⁻ added on the polarisation's positive face and O replaced by F on its negative one)"], "about": "Single points, in VASP unless another code is named, on r²SCAN+rVV10 structures that the learned potential PET-MAD searched, at 0 K with static nuclei. One-shot HSE06 is HSE06's energy and levels on r²SCAN+rVV10's orbitals, without self-consistency. It hasn't been checked against measurements. A search with twice the effort, from another seed, found a lower form, by over 0.02 J/m², in 3 of 34 films with an ending or moved ions that keep their phase. The largest gain was 0.09 J/m², or 8% of their mean surface energy. The records give the forms so found, but a film with no such start may have missed as much."}], "members": [{"member": "nothing", "note": "It has left its phase, as it was cut, and its middle fits the monoclinic (P2₁/c) crystal."}, {"member": "1 × (Cl⁻ added on the polarisation's positive face and H⁺ added on its negative one)", "r²SCAN+rVV10": 112.0}, {"member": "1 × (F⁻ added on the polarisation's positive face and H⁺ added on its negative one)", "r²SCAN+rVV10": 111.0}, {"member": "1 × (F⁻ added on the polarisation's positive face and O replaced by F on its negative one)", "r²SCAN+rVV10": 111.0}, {"member": "1 × (NH2⁻ added on the polarisation's positive face and H⁺ added on its negative one)", "r²SCAN+rVV10": 111.0}, {"member": "1 × (O replaced by N on the polarisation's positive face and H⁺ added on its negative one)", "r²SCAN+rVV10": 108.0}, {"member": "1 × (O replaced by N on the polarisation's positive face and O replaced by F on its negative one)", "r²SCAN+rVV10": 108.0}, {"member": "1 × (OH⁻ added on the polarisation's positive face and H⁺ added on its negative one)", "r²SCAN+rVV10": 110.0}, {"member": "1 × (O²⁻ added on the polarisation's positive face and O²⁻ taken off on its negative one)", "note": "It has left its phase, as it was cut, and its middle fits the monoclinic (P2₁/c) crystal."}, {"member": "2 × (F⁻ added on the polarisation's positive face and O replaced by F on its negative one)", "note": "It has left its phase, as it was cut, and its middle fits the monoclinic (P2₁/c) crystal."}, {"member": "2 × (OH⁻ added on the polarisation's positive face and H⁺ added on its negative one)", "note": "It has left its phase, as it was cut, and its middle fits the monoclinic (P2₁/c) crystal."}]}, {"quantity": "the film's energy over the compound's usual crystal, against free HF and H2O at 0 K, in meV per cation", "methods_and_checks": ["Single points, in VASP unless another code is named, on r²SCAN+rVV10 structures that the learned potential PET-MAD searched, at 0 K with static nuclei. One-shot HSE06 is HSE06's energy and levels on r²SCAN+rVV10's orbitals, without self-consistency. It hasn't been checked against measurements. A search with twice the effort, from another seed, found a lower form, by over 0.02 J/m², in 3 of 34 films with an ending or moved ions that keep their phase. The largest gain was 0.09 J/m², or 8% of their mean surface energy. The records give the forms so found, but a film with no such start may have missed as much."], "members": [{"member": "1 × (F⁻ added on the polarisation's positive face and O replaced by F on its negative one)", "r²SCAN+rVV10": 388.6, "r²SCAN": 346.3, "PBEsol": 338.6, "LDA": 365.5, "one-shot HSE06": 341.7, "HSE06": 341.5}, {"member": "2 × (F⁻ added on the polarisation's positive face and O replaced by F on its negative one)", "note": "It has left its phase, as it was cut, and its middle fits the monoclinic (P2₁/c) crystal.", "r²SCAN+rVV10": 32.7, "r²SCAN": -16.7, "PBEsol": 3.9, "LDA": 13.4, "one-shot HSE06": -13.9, "HSE06": -14.4}], "agreement": {"margin": 3.0, "all methods": {"on_each_member's_sign": {"agree": 1, "disagree": 1}, "on_each_pair's_order": {"agree": 1, "disagree": 0}}, "r²SCAN against r²SCAN+rVV10": {"on_each_member's_sign": {"agree": 1, "disagree": 1}, "on_each_pair's_order": {"agree": 1, "disagree": 0}, "mean_difference": -45.9, "mean_absolute_difference_as_percent_of_the_mean_size": 21.8, "mean_absolute_difference_in_changes_between_members_as_percent_of_their_mean_size": 2.0}, "PBEsol against r²SCAN+rVV10": {"on_each_member's_sign": {"agree": 2, "disagree": 0}, "on_each_pair's_order": {"agree": 1, "disagree": 0}, "mean_difference": -39.4, "mean_absolute_difference_as_percent_of_the_mean_size": 18.7, "mean_absolute_difference_in_changes_between_members_as_percent_of_their_mean_size": 6.0}, "LDA against r²SCAN+rVV10": {"on_each_member's_sign": {"agree": 2, "disagree": 0}, "on_each_pair's_order": {"agree": 1, "disagree": 0}, "mean_difference": -21.2, "mean_absolute_difference_as_percent_of_the_mean_size": 10.1, "mean_absolute_difference_in_changes_between_members_as_percent_of_their_mean_size": 1.1}, "one-shot HSE06 against r²SCAN+rVV10": {"on_each_member's_sign": {"agree": 1, "disagree": 1}, "on_each_pair's_order": {"agree": 1, "disagree": 0}, "mean_difference": -46.8, "mean_absolute_difference_as_percent_of_the_mean_size": 22.2, "mean_absolute_difference_in_changes_between_members_as_percent_of_their_mean_size": 0.1}, "HSE06 against r²SCAN+rVV10": {"on_each_member's_sign": {"agree": 1, "disagree": 1}, "on_each_pair's_order": {"agree": 1, "disagree": 0}, "mean_difference": -47.1, "mean_absolute_difference_as_percent_of_the_mean_size": 22.4, "mean_absolute_difference_in_changes_between_members_as_percent_of_their_mean_size": 0.0}}}, {"quantity": "the film's energy over the compound's usual crystal, against free H2O at 0 K, in meV per cation", "methods_and_checks": ["Single points, in VASP unless another code is named, on r²SCAN+rVV10 structures that the learned potential PET-MAD searched, at 0 K with static nuclei. One-shot HSE06 is HSE06's energy and levels on r²SCAN+rVV10's orbitals, without self-consistency. It hasn't been checked against measurements. A search with twice the effort, from another seed, found a lower form, by over 0.02 J/m², in 3 of 34 films with an ending or moved ions that keep their phase. The largest gain was 0.09 J/m², or 8% of their mean surface energy. The records give the forms so found, but a film with no such start may have missed as much."], "members": [{"member": "1 × (OH⁻ added on the polarisation's positive face and H⁺ added on its negative one)", "r²SCAN+rVV10": 444.2, "r²SCAN": 407.5, "PBEsol": 384.2, "LDA": 401.0, "one-shot HSE06": 400.6, "HSE06": 399.9}, {"member": "2 × (OH⁻ added on the polarisation's positive face and H⁺ added on its negative one)", "note": "It has left its phase, as it was cut, and its middle fits the monoclinic (P2₁/c) crystal.", "r²SCAN+rVV10": 164.8, "r²SCAN": 127.0, "PBEsol": 114.3, "LDA": 102.1, "one-shot HSE06": 126.1, "HSE06": 124.8}], "agreement": {"margin": 3.0, "all methods": {"on_each_member's_sign": {"agree": 2, "disagree": 0}, "on_each_pair's_order": {"agree": 1, "disagree": 0}}, "r²SCAN against r²SCAN+rVV10": {"on_each_member's_sign": {"agree": 2, "disagree": 0}, "on_each_pair's_order": {"agree": 1, "disagree": 0}, "mean_difference": -37.2, "mean_absolute_difference_as_percent_of_the_mean_size": 12.2, "mean_absolute_difference_in_changes_between_members_as_percent_of_their_mean_size": 0.4}, "PBEsol against r²SCAN+rVV10": {"on_each_member's_sign": {"agree": 2, "disagree": 0}, "on_each_pair's_order": {"agree": 1, "disagree": 0}, "mean_difference": -55.3, "mean_absolute_difference_as_percent_of_the_mean_size": 18.1, "mean_absolute_difference_in_changes_between_members_as_percent_of_their_mean_size": 3.4}, "LDA against r²SCAN+rVV10": {"on_each_member's_sign": {"agree": 2, "disagree": 0}, "on_each_pair's_order": {"agree": 1, "disagree": 0}, "mean_difference": -53.0, "mean_absolute_difference_as_percent_of_the_mean_size": 17.4, "mean_absolute_difference_in_changes_between_members_as_percent_of_their_mean_size": 7.0}, "one-shot HSE06 against r²SCAN+rVV10": {"on_each_member's_sign": {"agree": 2, "disagree": 0}, "on_each_pair's_order": {"agree": 1, "disagree": 0}, "mean_difference": -41.1, "mean_absolute_difference_as_percent_of_the_mean_size": 13.5, "mean_absolute_difference_in_changes_between_members_as_percent_of_their_mean_size": 1.8}, "HSE06 against r²SCAN+rVV10": {"on_each_member's_sign": {"agree": 2, "disagree": 0}, "on_each_pair's_order": {"agree": 1, "disagree": 0}, "mean_difference": -42.2, "mean_absolute_difference_as_percent_of_the_mean_size": 13.8, "mean_absolute_difference_in_changes_between_members_as_percent_of_their_mean_size": 1.5}}}]}